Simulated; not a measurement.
{"formula": "NaCrAsO", "space_group": "Pmma", "property": "magnetic ground state among collinear orders", "method": {"name": "r²SCAN", "program": "dft", "known_error": "On metals of V to Ni other than oxides and halides in our tests, it told rightly whether a magnet has a net moment or is an antiferromagnet in 82 of 96, made strong magnets' net moments 14% too large on average, and gave moments to 13 of 22 that have no magnetic order. Its competing phases and elements may have used any of our builds. Put on one zero, their energies agreed within 0.13 meV per atom in nine of ten, but about one magnetic run in fifty ended in another state."}, "notes": ["The moments are spins alone, and a site's is that within a sphere whose radius is about 0.4 of its atom's shortest bond.", "The polarisation is averaged over about 0.1 eV.", "Moments that are too large can reverse the polarisation's sign, as they do in iron.", "In our tests r²SCAN made most magnetic metals' net moments too large, a few by over half. A weak moment can be several times too large, and even a large one may not be real."], "caution": "Some of these results are doubtful; see the notes after them.", "structure": {"cell": {"a": 5.557, "b": 3.508, "c": 6.959}, "sites": [["Na", "2e", 0.25, 0, 0.3709], ["Cr", "2b", 0, 0.5, 0], ["As", "2e", 0.25, 0, 0.8069], ["O", "2f", 0.25, 0.5, 0.1789]], "relaxed_in": "r²SCAN", "starting_structure": "a calculated one from the Open Quantum Materials Database"}, "values": {"magnetic_order": "ferromagnetic", "kind_of_order_is_decided_in_this_method": true, "net_moment_μB_per_formula_unit": 2.04, "magnetisation_T": 0.35, "site_moments_μB": {"Cr": 2.02, "As": -0.27, "O": -0.1}, "spin_polarisation_at_fermi_level_percent": 88, "list_of_orders": [{"order": "parallel spins", "energy_meV_per_magnetic_atom": 0}, {"order": "spins opposed in none of the Cr–Cr pairs at 2.78 Å, none at 3.51 Å and all at 6.96 Å", "energy_meV_per_magnetic_atom": 3.7}, {"order": "spins opposed in none of the Cr–Cr pairs at 2.78 Å, half at 3.51 Å and none at 6.96 Å", "energy_meV_per_magnetic_atom": 53}, {"order": "spins opposed in none of the Cr–Cr pairs at 2.78 Å, all at 3.51 Å and all at 6.96 Å", "energy_meV_per_magnetic_atom": 70}, {"order": "spins opposed in all of the Cr–Cr pairs at 2.78 Å, all at 3.51 Å and none at 6.96 Å", "energy_meV_per_magnetic_atom": 178}]}, "ground_state": {"method": "r²SCAN", "program": "dft", "energy_above_hull_meV_per_atom": 266}, "notes_on_the_results": {"notes": ["By their coarse meshes of k-points, the list's energies can be several meV off.", "This is the lowest state found from 24 collinear starts. The list's distances and energies, per Cr, are from rougher runs with fewer k-points, on the structure relaxed from parallel spins. With the full k-points, and relaxed only where that promised a gain, the best other state lies 4.5 meV per Cr higher. The list leaves out further states, from +71 up."]}}